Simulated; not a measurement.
{"formula": "La8Ru3Ir", "space_group": "Cm", "property": "electric field gradients and quadrupole couplings", "method": {"name": "r²SCAN", "program": "dft", "known_error": "These runs use's own PAW data, which differ from the ground state's."}, "notes": ["The gradients are for atoms at rest. Vzz is the tensor's principal value of largest size. A coupling is the size of eQVzz/h, for the isotope's tabulated quadrupole moment Q (Stone, IAEA, INDC(NDS)-0833, 2021). A site's number counts its element's sites in the structure's order.", "Spin–orbit coupling is left out, which can move the gradients at and beside Ir. In our tests it moved some heavy elements' by next to nothing, and Bi's in Bi₂Se₃ by over half."], "caution": "Some of these results are doubtful; see the notes after them.", "values": {"sites": {"La1": {"Vzz_1e21_V_per_m2": 24.3, "asymmetry": 0.05, "isotope": "139La", "quadrupole_coupling_size_MHz": 121, "highest_NQR_line_MHz": 25.9}, "La2": {"Vzz_1e21_V_per_m2": 17.7, "asymmetry": 0.37, "isotope": "139La", "quadrupole_coupling_size_MHz": 88.1, "highest_NQR_line_MHz": 18.6}, "La3": {"Vzz_1e21_V_per_m2": 12.6, "asymmetry": 0.82, "isotope": "139La", "quadrupole_coupling_size_MHz": 63.0, "highest_NQR_line_MHz": 12.5}, "La4": {"Vzz_1e21_V_per_m2": 15.4, "asymmetry": 0.01, "isotope": "139La", "quadrupole_coupling_size_MHz": 76.9, "highest_NQR_line_MHz": 16.5}, "La5": {"Vzz_1e21_V_per_m2": 6.06, "asymmetry": 0.79, "isotope": "139La", "quadrupole_coupling_size_MHz": 30.2, "highest_NQR_line_MHz": 6.04}, "La6": {"Vzz_1e21_V_per_m2": -3.99, "asymmetry": 0.04, "isotope": "139La", "quadrupole_coupling_size_MHz": 19.9, "highest_NQR_line_MHz": 4.25}, "La7": {"Vzz_1e21_V_per_m2": -4.98, "asymmetry": 0.42, "isotope": "139La", "quadrupole_coupling_size_MHz": 24.8, "highest_NQR_line_MHz": 5.22}, "La8": {"Vzz_1e21_V_per_m2": 2.8, "asymmetry": 0.42, "isotope": "139La", "quadrupole_coupling_size_MHz": 13.9, "highest_NQR_line_MHz": 2.93}, "Ru1": {"Vzz_1e21_V_per_m2": -5.29, "asymmetry": 0.67, "isotope": "101Ru", "quadrupole_coupling_size_MHz": 58.8, "highest_NQR_line_MHz": 16.4}, "Ru2": {"Vzz_1e21_V_per_m2": 3.08, "asymmetry": 0.71, "isotope": "101Ru", "quadrupole_coupling_size_MHz": 34.3, "highest_NQR_line_MHz": 9.52}, "Ru3": {"Vzz_1e21_V_per_m2": -1.29, "asymmetry": 0.77, "isotope": "101Ru", "quadrupole_coupling_size_MHz": 14.3, "highest_NQR_line_MHz": 3.93}, "Ir": {"Vzz_1e21_V_per_m2": 11.8, "asymmetry": 0.64, "Vzz_axis": "along b (towards a neighbouring La)", "isotope": "191Ir", "quadrupole_coupling_size_MHz": 234, "highest_NQR_line_MHz": 125}}}, "structure": {"cell": {"a": 17.304, "b": 5.651, "c": 9.196, "beta": 108.26}, "sites": [["La", "2a", 0, 0, 0], ["La", "2a", 0.0977, 0, 0.6662], ["La", "2a", 0.2064, 0, 0.355], ["La", "2a", 0.3081, 0, 0.005], ["La", "2a", 0.428, 0, 0.676], ["La", "2a", 0.5345, 0, 0.3202], ["La", "2a", 0.774, 0, 0.6951], ["La", "2a", 0.8828, 0, 0.3424], ["Ru", "2a", 0.0549, 0, 0.3038], ["Ru", "2a", 0.2571, 0, 0.7226], ["Ru", "2a", 0.953, 0, 0.7141], ["Ir", "2a", 0.3642, 0, 0.323]], "relaxed_in": "r²SCAN", "starting_structure": "a calculated one from the Alexandria database"}, "ground_state": {"method": "r²SCAN", "program": "dft", "energy_above_hull_meV_per_atom": 87, "magnetic_order": "none"}, "notes_on_the_results": {"notes": ["By Löwdin's projections in the DFT code, Ir's d orbitals hold 8.11 electrons, and dxy + dx²−y² − (dxz + dyz)/2 − dz² is −0.02, with z along the axis of Vzz. These counts move charge from anions to cations, so they compare only between sites with like neighbours, and to about 0.03 electron. A positive imbalance makes Vzz more positive, but uneven p orbitals, which aren't counted, often outweigh it.", "The gradient at Ir is less sure than the known error says.", "At La1, La2, La3, La4, La5, La6, La7, La8, Ru1, Ru2 and Ru3, a coarser mesh of k-points may change the gradient by up to a quarter, or by 0.04 × 10²¹ V/m² where it is small.", "Where the asymmetry is near 1, Vzz's sign and axis say little."]}, "run_times": {"this_property": ["r²SCAN single point with electric field gradients (12 atoms, 525 k-points): 91 s on 16 vCPUs (Intel Xeon).", "r²SCAN single point with electric field gradients on a coarser k-mesh as a check (12 atoms, 225 k-points): 2.2 min on 4 vCPUs (Intel Xeon).", "r²SCAN single point (12 atoms, 225 k-points): 29 s on 16 vCPUs (AMD EPYC).", "Together these used 41 vCPU-minutes."]}}